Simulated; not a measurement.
{"formula": "BaP2O6", "space_group": "P2_12_12_1", "property": "band gap", "method": {"name": "HSE06, without phonons or spin–orbit coupling, but for the values that name the coupling", "program": "dft"}, "values": {"band_gap_eV": 7.39, "gap_type": "direct", "valence_top_at": "Γ", "conduction_bottom_at": "Γ", "least_direct_gap_eV": 7.39, "band_gap_with_spin_orbit_eV": 7.39}, "structure": {"cell": {"a": 4.511, "b": 8.35, "c": 13.434}, "sites": [["Ba", "4a", 0.0107, 0.0554, 0.124], ["P", "4a", 0.0368, 0.3234, 0.6536], ["P", "4a", 0.0412, 0.9711, 0.3952], ["O", "4a", -0.0003, 0.868, 0.7402], ["O", "4a", 0.0249, 0.882, 0.2994], ["O", "4a", 0.0309, 0.66, 0.8829], ["O", "4a", 0.0384, 0.3814, 0.0127], ["O", "4a", 0.1319, 0.6391, 0.1155], ["O", "4a", 0.1342, 0.9558, 0.9154]], "relaxed_in": "r²SCAN", "starting_structure": "a measured one from the Crystallography Open Database"}, "ground_state": {"method": "r²SCAN", "program": "dft", "energy_above_hull_meV_per_atom": 0, "band_gap_eV": 6.24, "magnetic_order": "none"}, "notes_on_the_results": {"notes": ["Spin–orbit coupling doesn't change the gap in r²SCAN on this structure, and so is taken not to change HSE06's."], "on_the_method": {"known_error": "In our tests on 19 crystals other than halides to which it gave over 6 eV, HSE06 missed the measured gap, mostly an edge of absorption, by 0.65 eV on average, and was usually too narrow."}}, "run_times": {"this_property": ["HSE06 single point (36 atoms, 18 k-points): 35 s on 16 vCPUs (AMD EPYC).", "r²SCAN+SOC single point with band energies (36 atoms, 24 k-points, with a search for the band edges over many further k-points): 2.7 min on 16 vCPUs (AMD EPYC).", "Together these used 53 vCPU-minutes.", "Of these, the runs added for a study of the band edges with spin–orbit coupling (methods run: r²SCAN+SOC) used 43 vCPU-minutes.", "A calculation may also rest on runs that weren't added for it."]}}